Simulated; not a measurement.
{"formula": "MnNi9Zn2", "space_group": "P4/mmm", "property": "electric field gradients and quadrupole couplings", "method": {"name": "r²SCAN", "program": "our DFT code", "known_error": "In our tests on 74 crystals, none a known magnet or with a U, 83 quadrupole couplings lay typically 10% from the measured ones, but small ones can be far off, and in four salts with nearly degenerate d orbitals Fe's Mössbauer splittings were mostly 1.6 to 3 times too large."}, "notes": ["The gradients are for atoms at rest. Vzz is the tensor's principal value of largest size. A coupling is the size of eQVzz/h, for the isotope's tabulated quadrupole moment Q (Stone, IAEA, INDC(NDS)-0833, 2021). A site's number counts its element's sites in the structure's order.", "The gradient at Ni1, Ni2, Ni3 and Ni4 is less sure than the known error says. In our repeats of gradients over 0.3 × 10²¹ V/m² that passed our other checks, our DFT code's and VASP's sizes differed by over a quarter at 17 of 48 sites of Ni and 12 of 44 of Ir, against 4% of all others.", "The gradients are those of the magnetic state, whose order, uneven filling of the orbitals or slight distortion can give a site a gradient or an asymmetry that the structure's symmetry forbids. Where it makes a site's atoms differ, the largest is given. An NQR line leaves out the hyperfine field of that order, which would split it.", "The remaining notes are on the crystal's structure and ground state.", "r²SCAN can give a metal moments that are too large, or that the real one lacks, and can choose the wrong order."], "caution": "Some of these results are doubtful; see the notes after them.", "structure": {"cell": {"a": 3.542, "c": 10.563}, "sites": [["Mn", "1a", 0, 0, 0], ["Ni", "1c", 0.5, 0.5, 0], ["Ni", "2e", 0, 0.5, 0.5], ["Ni", "2h", 0.5, 0.5, 0.3331], ["Ni", "4i", 0, 0.5, 0.1673], ["Zn", "2g", 0, 0, 0.3346]], "relaxed_in": "r²SCAN", "starting_structure": "a calculated one from the Alexandria database"}, "values": {"sites": {"Mn": {"Vzz_1e21_V_per_m2": -0.25, "asymmetry": 0.0, "Vzz_axis": "along c", "isotope": "55Mn", "quadrupole_coupling_size_MHz": 2.02, "highest_NQR_line_MHz": 0.605}, "Ni1": {"Vzz_1e21_V_per_m2": 0.38, "asymmetry": 0.0, "isotope": "61Ni", "quadrupole_coupling_size_MHz": 1.48, "highest_NQR_line_MHz": 0.74}, "Ni2": {"Vzz_1e21_V_per_m2": -0.34, "asymmetry": 0.51, "isotope": "61Ni", "quadrupole_coupling_size_MHz": 1.33, "highest_NQR_line_MHz": 0.695}, "Ni3": {"Vzz_1e21_V_per_m2": -0.06, "asymmetry": 0.0, "isotope": "61Ni", "quadrupole_coupling_size_MHz": 0.251, "highest_NQR_line_MHz": 0.126}, "Ni4": {"Vzz_1e21_V_per_m2": 0.38, "asymmetry": 0.06, "isotope": "61Ni", "quadrupole_coupling_size_MHz": 1.48, "highest_NQR_line_MHz": 0.741}, "Zn": {"Vzz_1e21_V_per_m2": 0.15, "asymmetry": 0.0, "isotope": "67Zn", "quadrupole_coupling_size_MHz": 0.44, "highest_NQR_line_MHz": 0.132}}}, "ground_state": {"method": "r²SCAN", "program": "our DFT code", "energy_above_hull_meV_per_atom": 18, "magnetic_order": "ferromagnetic", "kind_of_order_is_decided_in_this_method": false}, "notes_on_the_results": {"notes": ["At Mn, a coarser mesh of k-points changes the gradient by 17%.", "By Löwdin's projections, Mn's d orbitals hold 5.72 electrons, and dxy + dx²−y² − (dxz + dyz)/2 − dz² is −0.02, with z along the axis of Vzz. These counts move charge from anions to cations, so they compare only between sites with like neighbours, and to about 0.03 electron. A positive imbalance makes Vzz more positive, but uneven p orbitals, which aren't counted, often outweigh it.", "At Ni1, Ni2, Ni3, Ni4 and Zn, a coarser mesh of k-points may change the gradient by up to a quarter, or by 0.04 × 10²¹ V/m² where it is small.", "The remaining notes are on the crystal's structure and ground state.", "The magnetic order is undecided, since the lowest states are too close to rank with confidence."]}, "run_times": {"this_property": ["Our DFT code, r²SCAN single point with electric field gradients, 2 runs (12 atoms, spin-polarised): 52 s (726 k-points) and 72 s (1,352 k-points) on 16 vCPUs (AMD EPYC).", "Our DFT code, r²SCAN single point (12 atoms, 784 k-points, spin-polarised): 35 s on 16 vCPUs (AMD EPYC).", "Together these used 42 vCPU-minutes."]}}